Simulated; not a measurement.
{"material": "amorphous SiO₂/largely crystalline HfO₂ with an oxide layer of 75% Ho and 25% U", "family": "dipole layers between amorphous silica and largely crystalline hafnia", "design": {"dopant": "U", "codopant": "Ho", "share": 75}, "added_cations_1e14_per_cm2": {"Ho": 5.44, "U": 1.81}, "method": "Learned potentials made this structure. NEP89 quenched the two films, and PET-MAD relaxed them, and then, with every mass set to 25 u, melted the middle of the stack at 5000 K, held it at 3200 K for 4.5 ps, cooled it to 1400 K in 9 ps and then to 100 K, and relaxed it. r²SCAN in our DFT code at 500 eV (PAW, Γ point, dipole correction) then relaxed it for up to 12 steps, towards 0.12 eV/Å. Atoms tagged 0 stayed where the potentials put them, and those tagged 2 moved as one body. The undoped stacks' and crystalline oxides' values were calculated beforehand in our DFT code, with the same PAW files. A threshold shift is the vacuum step of a blank, which is the same stack with a layer of HfO₂, less this stack's. The learned potential is poor for open 4f shells, so it melted Y in place of Ho, and only the DFT relaxation tells the two apart. There Ho is trivalent, with its 4f electrons held in the core, so their levels are left out of the gap.", "check_against_measurements": "This method missed its check: for six elements, differences between mean shifts were 0.32 V off, where 0.25 was allowed and predicting no change gives 0.44. That supports a large change's direction, and not its size. The other quantities are unchecked. No measured shift was compared for Ho. No measured shift was compared for U.", "limits": "There is no silicon channel, gate metal or fixed charge, and the layer was put at the interface by hand. The potentials have no explicit long-range electrostatics. PET-MAD's energies favour large dipoles more than r²SCAN's do, so it probably exaggerates differences between layers. The slab's free faces can set its gap. The melt's height is fixed by an assumed volume for each oxide, which the added thickness mostly repeats.", "note": "This is one small glass. Its step scatters from glass to glass by 0.6 to 1.2 V, depending on the layer, so only the mean of many is a prediction. A state's shares are as our DFT code divides it among the atoms, and another division would give other shares.", "caution": "Some of these results are doubtful; see the notes after them.", "zero_of_the_shifts": "The blank only adds HfO₂ to HfO₂, which should shift nothing, yet its vacuum step lies 0.26 ± 0.05 V from that of the stack with no layer, for an unknown cause. So the zero of these shifts is unsure by about that much, and those from the blank were mostly more negative than the measured ones. This layer's mean shift is negative from the blank and positive from the stack with no layer, so the calculation doesn't show which way it moves a threshold.", "threshold_shift_of_all_cells_V": {"mean": -0.225, "standard_error": 0.073, "cells": 126, "mean_from_the_stack_with_no_layer": 0.042}, "r2SCAN": {"vacuum_step_hafnia_less_silica_eV": -1.653, "slab_gap_eV": 1.584, "highest_filled_state_shares": {"O": 0.94, "Si": 0.02, "Hf": 0.0, "Ho": 0.03, "U": 0.01}, "lowest_empty_state_shares": {"O": 0.12, "Si": 0.0, "Hf": 0.0, "Ho": 0.0, "U": 0.88}, "threshold_shift_V": 0.879, "largest_force_left_eV_per_angstrom": 1.216, "dopants": {"Ho": {"effective_coordination_number": 5.07, "oxygen_bond_angstrom": 2.247, "share_of_its_oxygens_on_Si": 0.44, "share_of_its_oxygens_on_Hf": 0.48}, "U": {"effective_coordination_number": 4.64, "oxygen_bond_angstrom": 2.042, "share_of_its_oxygens_on_Si": 0.4, "share_of_its_oxygens_on_Hf": 0.3}}, "Si_O_Si_bridges": 40, "oxygens_on_one_Si": 16, "O_O_bonds": 0}, "structure_from_the_learned_potentials": {"cell_angstrom": [10.5, 10.5, 30.0], "elements": "O O O O O O Si O O O O Si O Si O O O O O O Si Si O O O Si O O Si Si O O Si O O O Si Si O O O Si O Si O Si O O O O O Si Si Si O O Si Si O Si O Si O Si O O O Si O O O Si O O O Hf O O O Hf Hf Hf O O O Hf Hf O O O O O O O O O O O Hf O O Hf O Hf O Hf O O Hf Hf O O Hf O O Hf Hf Hf O O O O O Hf Hf Hf O O O O O O Hf O O O Hf Hf O O Hf Hf O O O O O O Ho O O U Ho O O O Ho Ho O U Ho O Ho O O O O", "tags": "10001101011011010100010001101011110100110100101110011000110110110010001012112222121121221212222111111221211221212112211222212111121221121112221211111111111111111111111", "positions_angstrom": [[10.305, 5.23, 12.755], [0.661, 9.747, 8.411], [6.392, 0.08, 6.146], [7.056, 6.276, 8.036], [8.532, 1.448, 12.469], [6.6, 4.428, 9.945], [3.548, 4.322, 8.658], [0.06, 9.868, 13.44], [1.014, 5.761, 5.788], [1.448, 9.298, 11.02], [4.366, 7.237, 16.513], [2.032, 4.522, 6.087], [4.705, 6.538, 12.126], [7.554, 8.88, 9.859], [0.21, 8.219, 6.293], [8.645, 2.065, 9.71], [8.786, 9.761, 7.136], [3.652, 5.381, 9.861], [6.623, 9.384, 8.56], [3.448, 2.837, 9.305], [7.683, 5.137, 8.966], [2.962, 7.788, 17.172], [4.848, 4.446, 7.688], [6.923, 8.059, 6.21], [3.56, 4.6, 5.435], [9.876, 6.826, 9.602], [4.755, 3.973, 11.816], [0.083, 6.417, 8.199], [1.499, 10.336, 9.721], [8.781, 2.547, 8.16], [7.844, 10.246, 10.708], [2.396, 5.25, 12.136], [1.303, 9.084, 12.642], [2.553, 9.689, 13.482], [0.452, 0.403, 6.032], [0.811, 3.774, 10.724], [10.4, 6.648, 6.589], [6.131, 1.59, 6.713], [0.572, 6.53, 10.654], [8.84, 7.553, 13.216], [1.228, 3.154, 5.638], [0.91, 5.188, 11.516], [7.602, 1.926, 7.272], [0.953, 1.858, 6.599], [9.076, 8.248, 9.522], [5.069, 4.354, 6.082], [8.742, 5.747, 10.018], [6.776, 7.847, 10.744], [6.456, 2.08, 11.081], [2.431, 1.623, 7.208], [10.278, 2.245, 7.653], [1.257, 2.309, 11.384], [7.91, 1.331, 10.969], [3.51, 1.493, 8.4], [5.62, 2.829, 5.761], [5.017, 1.381, 7.867], [5.74, 6.413, 16.29], [6.286, 3.669, 11.344], [8.871, 6.285, 6.103], [3.877, 5.365, 11.488], [0.77, 1.183, 10.271], [7.275, 6.494, 6.444], [7.131, 4.204, 12.658], [10.135, 6.676, 13.627], [2.263, 4.556, 7.699], [8.531, 4.134, 8.028], [5.431, 4.843, 16.725], [10.399, 9.663, 6.965], [6.222, 5.468, 5.689], [3.064, 0.186, 9.21], [0.98, 7.563, 13.203], [7.186, 9.444, 7.025], [0.34, 1.443, 20.932], [4.01, 10.296, 24.553], [5.651, 6.072, 19.151], [9.542, 7.866, 20.319], [9.247, 2.65, 22.551], [7.507, 7.856, 24.507], [7.512, 10.299, 24.556], [5.758, 3.897, 24.135], [5.833, 2.79, 20.486], [7.509, 1.239, 23.03], [7.464, 1.645, 20.927], [7.579, 7.098, 20.675], [4.008, 2.603, 24.502], [0.099, 0.334, 19.125], [4.013, 6.484, 23.029], [9.26, 0.12, 22.742], [6.793, 9.307, 13.566], [4.007, 5.047, 24.561], [3.862, 9.091, 20.196], [2.253, 2.643, 22.55], [0.513, 5.043, 24.565], [9.255, 7.897, 22.55], [5.762, 0.12, 22.738], [8.529, 4.321, 17.756], [9.371, 6.695, 18.713], [3.795, 2.188, 17.357], [2.052, 2.868, 20.435], [6.039, 9.068, 18.827], [0.11, 3.282, 16.043], [5.762, 9.148, 24.128], [5.755, 2.647, 22.547], [4.046, 4.014, 17.956], [7.508, 5.048, 24.565], [9.18, 2.966, 20.487], [0.76, 9.144, 20.05], [0.503, 2.601, 24.506], [9.257, 3.898, 24.14], [5.516, 7.71, 20.292], [5.761, 5.368, 22.745], [4.328, 1.412, 20.718], [7.51, 6.487, 23.035], [3.858, 3.81, 19.948], [7.459, 3.269, 15.416], [2.263, 9.145, 24.128], [0.513, 6.481, 23.033], [7.661, 9.154, 17.513], [7.594, 4.239, 20.393], [2.269, 7.892, 22.543], [7.502, 2.605, 24.508], [4.017, 7.854, 24.501], [9.261, 5.371, 22.753], [2.339, 7.788, 20.394], [4.009, 1.234, 23.028], [7.594, 5.68, 18.888], [2.19, 1.164, 15.333], [3.116, 9.421, 17.298], [0.444, 3.937, 20.197], [0.518, 7.852, 24.5], [5.505, 1.886, 14.054], [2.261, 5.365, 22.743], [9.26, 9.15, 24.133], [2.118, 4.225, 17.545], [0.599, 2.327, 12.866], [0.511, 10.292, 24.558], [7.783, 2.405, 17.291], [1.623, 2.199, 16.865], [1.87, 1.553, 18.941], [2.258, 0.117, 22.739], [0.508, 1.233, 23.032], [2.259, 3.897, 24.135], [1.634, 7.558, 16.282], [5.762, 7.896, 22.543], [10.033, 6.05, 15.108], [2.669, 7.024, 18.58], [9.19, 1.869, 18.767], [6.17, 2.774, 18.485], [6.673, 7.124, 12.701], [7.088, 0.496, 17.128], [3.926, 6.635, 21.01], [5.682, 3.78, 14.484], [0.125, 5.357, 17.003], [0.482, 0.406, 17.19], [7.012, 7.075, 17.093], [2.791, 1.957, 11.669], [3.364, 1.341, 13.54], [4.355, 0.132, 18.68], [3.818, 3.781, 14.478], [8.466, 10.101, 13.968], [1.272, 9.646, 15.538], [8.776, 9.088, 15.808], [9.511, 3.112, 13.966], [6.079, 6.098, 14.728], [0.567, 6.724, 20.944], [9.051, 1.116, 15.004], [8.956, 9.453, 19.023]]}, "structure_after_r2SCAN": {"cell_angstrom": [10.5, 10.5, 30.0], "elements": "O O O O O O Si O O O O Si O Si O O O O O O Si Si O O O Si O O Si Si O O Si O O O Si Si O O O Si O Si O Si O O O O O Si Si Si O O Si Si O Si O Si O Si O O O Si O O O Si O O O Hf O O O Hf Hf Hf O O O Hf Hf O O O O O O O O O O O Hf O O Hf O Hf O Hf O O Hf Hf O O Hf O O Hf Hf Hf O O O O O Hf Hf Hf O O O O O O Hf O O O Hf Hf O O Hf Hf O O O O O O Ho O O U Ho O O O Ho Ho O U Ho O Ho O O O O", "tags": "10001101011011010100010001101011110100110100101110011000110110110010001012112222121121221212222111111221211221212112211222212111121221121112221211111111111111111111111", "positions_angstrom": [[10.279, 5.35, 12.597], [0.661, 9.747, 8.411], [6.392, 0.08, 6.146], [7.056, 6.276, 8.036], [8.38, 1.36, 12.424], [6.578, 4.387, 9.878], [3.548, 4.322, 8.658], [0.147, 10.049, 13.277], [1.014, 5.761, 5.788], [1.45, 9.312, 10.932], [4.44, 7.415, 16.175], [2.032, 4.522, 6.087], [4.782, 6.507, 12.175], [7.542, 8.832, 9.816], [0.21, 8.219, 6.293], [8.627, 2.037, 9.708], [8.786, 9.761, 7.136], [3.678, 5.399, 9.854], [6.623, 9.384, 8.56], [3.448, 2.837, 9.305], [7.683, 5.137, 8.966], [3.006, 7.876, 16.824], [4.848, 4.446, 7.688], [6.923, 8.059, 6.21], [3.56, 4.6, 5.435], [9.871, 6.837, 9.579], [4.765, 3.98, 11.798], [0.083, 6.417, 8.199], [1.494, 10.375, 9.678], [8.781, 2.547, 8.16], [7.787, 10.193, 10.69], [2.421, 5.367, 12.127], [1.31, 9.109, 12.529], [2.646, 9.548, 13.336], [0.452, 0.403, 6.032], [0.956, 3.878, 10.617], [10.4, 6.648, 6.589], [6.131, 1.59, 6.713], [0.611, 6.618, 10.593], [8.735, 7.67, 13.115], [1.228, 3.154, 5.638], [0.963, 5.277, 11.436], [7.602, 1.926, 7.272], [0.953, 1.858, 6.599], [9.064, 8.251, 9.489], [5.069, 4.354, 6.082], [8.753, 5.748, 10.012], [6.751, 7.79, 10.677], [6.366, 2.026, 10.994], [2.431, 1.623, 7.208], [10.278, 2.245, 7.653], [1.162, 2.394, 11.365], [7.82, 1.278, 10.888], [3.51, 1.493, 8.4], [5.62, 2.829, 5.761], [5.017, 1.381, 7.867], [5.871, 6.673, 16.072], [6.282, 3.633, 11.265], [8.871, 6.285, 6.103], [3.908, 5.401, 11.474], [0.812, 1.243, 10.228], [7.275, 6.494, 6.444], [7.215, 4.105, 12.528], [10.022, 6.77, 13.5], [2.263, 4.556, 7.699], [8.531, 4.134, 8.028], [5.769, 5.119, 16.597], [10.399, 9.663, 6.965], [6.222, 5.468, 5.689], [3.064, 0.186, 9.21], [0.865, 7.658, 13.137], [7.186, 9.444, 7.025], [0.461, 1.675, 20.499], [4.135, 10.526, 24.116], [5.797, 6.428, 18.757], [9.661, 8.048, 19.914], [9.371, 2.88, 22.114], [7.631, 8.086, 24.07], [7.637, 10.529, 24.118], [5.882, 4.127, 23.698], [5.956, 2.958, 20.039], [7.634, 1.469, 22.593], [7.599, 1.841, 20.49], [7.712, 7.296, 20.279], [4.132, 2.834, 24.065], [0.243, 0.517, 18.776], [4.137, 6.714, 22.592], [9.384, 0.35, 22.304], [6.785, 9.651, 13.66], [4.132, 5.277, 24.124], [3.914, 9.291, 19.765], [2.377, 2.873, 22.113], [0.637, 5.273, 24.128], [9.379, 8.127, 22.112], [5.886, 0.351, 22.301], [8.738, 4.391, 17.592], [9.483, 6.851, 18.326], [3.92, 2.23, 16.924], [2.183, 3.091, 19.971], [6.125, 9.391, 18.516], [0.258, 3.482, 15.778], [5.887, 9.379, 23.69], [5.88, 2.877, 22.11], [4.22, 4.069, 17.469], [7.632, 5.278, 24.128], [9.274, 3.182, 19.996], [0.88, 9.31, 19.637], [0.627, 2.831, 24.068], [9.381, 4.128, 23.702], [5.626, 7.984, 19.925], [5.886, 5.598, 22.308], [4.42, 1.594, 20.317], [7.634, 6.717, 22.598], [4.014, 3.969, 19.461], [7.525, 3.649, 15.207], [2.388, 9.376, 23.691], [0.638, 6.711, 22.595], [7.717, 9.406, 17.253], [7.642, 4.449, 20.054], [2.393, 8.123, 22.106], [7.627, 2.835, 24.071], [4.141, 8.084, 24.064], [9.385, 5.601, 22.316], [2.442, 7.947, 19.985], [4.134, 1.465, 22.59], [7.693, 5.854, 18.545], [2.313, 1.248, 14.917], [3.111, 9.517, 16.929], [0.556, 4.126, 19.692], [0.642, 8.082, 24.062], [5.422, 2.255, 14.007], [2.386, 5.595, 22.305], [9.385, 9.38, 23.696], [2.24, 4.281, 17.293], [0.197, 2.531, 12.63], [0.635, 10.522, 24.121], [7.98, 2.508, 16.841], [1.785, 2.316, 16.47], [2.062, 1.652, 18.57], [2.382, 0.347, 22.302], [0.633, 1.463, 22.595], [2.383, 4.127, 23.698], [1.663, 7.606, 15.962], [5.887, 8.126, 22.106], [9.933, 6.015, 14.928], [2.728, 7.095, 18.208], [9.294, 1.952, 18.37], [6.264, 2.909, 18.061], [6.533, 7.638, 12.724], [7.079, 0.652, 16.701], [4.058, 6.851, 20.587], [5.718, 4.182, 14.243], [0.286, 5.469, 16.834], [0.62, 0.604, 16.829], [7.141, 7.452, 16.741], [2.64, 2.023, 11.881], [3.662, 1.038, 13.326], [4.35, 0.348, 18.308], [3.927, 4.347, 14.887], [8.579, 10.415, 13.9], [1.336, 9.727, 15.333], [9.086, 9.403, 15.563], [9.507, 3.597, 13.961], [6.201, 6.337, 14.509], [0.681, 6.902, 20.523], [8.962, 1.554, 15.035], [9.06, 9.66, 18.691]]}, "notes_on_the_results": {"known_limit": "Where our DFT code holds a lanthanide's 4f shell in the core, it uses pslibrary's PAW files with an added f projector. That projector was set by agreement with VASP, so a repeat in VASP isn't wholly independent. "}, "run_times": ["melt and quench of 2 cells with the learned potential PET-MAD, 64 runs (167 atoms): 2,405 to 5,706 s each on 4 vCPUs (AMD EPYC, Intel Xeon).", "r²SCAN relaxation in our DFT code, 128 runs (167 atoms): 357 to 2,439 s each on 16 vCPUs (AMD EPYC, Intel Xeon).", "HSE06 single point in our DFT code, 4 runs (167 atoms): 671 to 1,507 s each on 16 vCPUs (AMD EPYC, Intel Xeon)."]}